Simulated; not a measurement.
{"formula": "NiTa3S6", "space_group": "P6_322", "property": "surface energy and work function", "of": {"face": "(1 0 -1 1)", "terminations": ["S, with S at 0.43 Å, Ta at 0.60 Å, S at 0.77 Å, S at 1.20 Å, Ta at 1.36 Å, S at 1.54 Å, S at 1.97 Å, Ta at 2.12 Å, S at 2.31 Å and Ni at 2.52 Å beneath it as cut", "Ta, with S at 0.18 Å, S at 0.62 Å, Ta at 0.77 Å, S at 0.95 Å and Ni at 1.17 Å beneath it as cut"]}, "method": {"name": "r²SCAN on a slab", "program": "dft", "known_error": "In our r²SCAN tests on four faces of Fe and Ni, work functions were 0.25 to 1.0 eV too low, and Fe's mean surface energy matched measurement; other magnets' are untested."}, "notes": ["Those differ slightly, which adds to the error of any difference between the runs, and can by itself fail a check.", "The slab was started in the crystal's magnetic order, and no other was tried at the face.", "The surface stress is rough: in our test on one face of a metal, it went from 0.8 to 1.9 N/m with the mesh and the thickness.", "The moments are sizes, for each element's outermost atoms, however deep those lie. Each is within a sphere whose radius is about 0.4 of its atom's shortest bond, so a change in that bond at the face changes the value by that alone.", "The cut breaks 12.0 Ta–S (2.46 to 2.50 Å), 10.7 Ta–Ta (3.33 Å) and 2.7 Ni–S (2.41 Å) bonds per nm², for the two new faces together.", "The slab's two sides differ, so its energy and stress are their means, and any pair of numbers is in the order of the terminations.", "The slab is bare and stoichiometric. A learned potential (PET-OMat) chose its cut and starting positions, from which r²SCAN relaxed it, with its middle held. A reconstruction may have been missed, and no other thickness was tried.", "The values leave out spin–orbit coupling.", "The remaining notes are on the crystal's structure and ground state.", "Without a U, r²SCAN can turn an insulating sulfide or selenide with moments into a metal, as r²SCAN did GaV₄S₈ in our tests, though most such metals had no gap in HSE06 either.", "r²SCAN can give a metal moments that are too large, or that the real one lacks, and can choose the wrong order."], "caution": "Some of these results are doubtful; see the notes after them.", "values": {"mean_surface_energy_J_per_m2": 1.38, "work_function_eV": [5.21, 4.32], "mean_tensile_surface_stress_averaged_over_directions_N_per_m": 0.7, "outer_atoms_move_out_from_slab_middle_A": [{"S": 0.07}, {"Ta": -0.49}], "moment_within_spheres_of_topmost_atoms_μB": [{"Ni": 1.19}, {"Ni": 0.1}], "their_moment_within_spheres_in_the_crystal_μB": [{"Ni": 1.19}, {"Ni": 1.19}]}, "structure": {"cell": {"a": 5.768, "c": 12.02}, "sites": [["Ni", "2c", "1/3", "2/3", 0.25], ["Ta", "2a", 0, 0, 0], ["Ta", "4f", "1/3", "2/3", 0.5028], ["S", "12i", -0.0005, 0.3324, 0.8703]], "relaxed_in": "r²SCAN", "starting_structure": "a calculated one from the Materials Cloud three-dimensional crystals database, as copied in the data set Massive Atomic Diversity", "slab": {"atoms": 60, "thickness_A": 13.8, "surface_cell": {"a": 5.77, "b": 13.33, "gamma": 77.5}}}, "ground_state": {"method": "r²SCAN", "program": "dft", "energy_above_hull_meV_per_atom": 0, "magnetic_order": "antiferromagnetic"}, "notes_on_the_results": {"notes": ["Relaxing moves Ni atoms by up to 1.6 Å, so the values are of a face that has rearranged, and may no longer end as it was cut.", "Another cut of this face gives 1.34 J/m², as the mean of its two sides."]}, "run_times": {"this_property": ["The learned potential PET-OMat, first guess at the structure, which DFT may not use (20 atoms): 11 s on 4 vCPUs (AMD EPYC).", "The learned potential PET-OMat, screening and relaxations of candidate slabs, 4 runs: from 57 s (at most 96 atoms, 1 face) to 7.5 min (at most 150 atoms, 5 faces) on 16 vCPUs, summing to 12 min.", "r²SCAN relaxation in a fixed cell (20 atoms, 49 k-points, spin-polarised, cell with vacuum, 4 steps): 2.3 min on 4 vCPUs (Intel Xeon Platinum 8488C).", "r²SCAN relaxation in a fixed cell (40 atoms, 28 k-points, spin-polarised, cell with vacuum, 5 steps): 8 s on one H100 GPU.", "r²SCAN relaxation in a fixed cell, 4 runs (60 atoms, 21 k-points, spin-polarised, cell with vacuum): from 4.0 min (6 steps) to 7.5 min (7 steps) on 16 vCPUs (AMD EPYC), summing to 24 min.", "r²SCAN single point, 6 runs (spin-polarised): from 40 s (20 atoms, 600 k-points) to 4.9 min (20 atoms, 750 k-points) on 16 vCPUs (AMD EPYC), summing to 17 min.", "r²SCAN single point, 2 runs (60 atoms, 50 k-points, spin-polarised, cell with vacuum): 5.0 to 24 min each on 32 vCPUs.", "r²SCAN single point, 2 runs (spin-polarised): 29 min (40 atoms, 360 k-points) and 68 min (60 atoms, 50 k-points, cell with vacuum) on 16 vCPUs (AMD EPYC).", "Together these used 55 vCPU-hours and 8 s of an H100.", "These runs were for 6 cuts of its faces together."]}}